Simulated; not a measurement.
{"formula": "HfTaCo2Ir2Zn2", "space_group": "P-4m2", "property": "plasma frequency and Fermi velocity", "method": {"name": "r²SCAN", "program": "The DFT code and BoltzTraP2 26.3.1", "known_error": "In our tests on 28 metals, its plasma frequencies missed the measured ones by 13% in the median and were mostly too high, most of all in the magnets Fe and FeSn, at 1.7 and 2.6 times the measured."}, "notes": ["BoltzTraP2 interpolated the bands from 164 irreducible k-points. The sums over the Fermi surface are at 300 K, without spin–orbit coupling, averaged over magnetic domains. The plasma frequency is Drude's, unscreened. All electrons are taken to have one mean free path λ, which isn't calculated. Correlations that make electrons heavier are left out.", "These are the figures of the magnetic order that is given, and can change much with that order.", "The remaining notes are on the crystal's structure and ground state.", "r²SCAN puts the magnetic metals Cr, Fe and Co too low in energy beside many of their compounds, so one that has been made can seem unstable, most of all where that element is among its competing phases.", "r²SCAN can give a metal moments that are too large, or that the real one lacks, and can choose the wrong order."], "values": {"plasma_frequency_eV": 3.69, "rms_fermi_velocity_1e5_m_per_s": 5.34, "resistivity_times_mean_free_path_1e-16_ohm_m2": 20.4, "lowest_plasma_frequency_eV": 3.66, "highest_plasma_frequency_eV": 3.75, "resistivity_times_mean_free_path_along_best_axis_1e-16_ohm_m2": 20.3, "resistivity_times_mean_free_path_along_worst_axis_1e-16_ohm_m2": 20.5}, "structure": {"cell": {"a": 4.323, "c": 6.158}, "sites": [["Hf", "1a", 0, 0, 0], ["Ta", "1c", 0.5, 0.5, 0.5], ["Co", "2g", 0, 0.5, 0.2572], ["Ir", "2g", 0, 0.5, 0.7414], ["Zn", "1b", 0.5, 0.5, 0], ["Zn", "1d", 0, 0, 0.5]], "relaxed_in": "r²SCAN", "starting_structure": "a calculated one from the Open Quantum Materials Database"}, "ground_state": {"method": "r²SCAN", "program": "dft", "energy_above_hull_meV_per_atom": 20, "magnetic_order": "antiferromagnetic"}, "notes_on_the_results": {"notes": ["The plasma frequency is 3.66 eV in the ab plane and 3.75 along c, with a root mean square of 3.69. On their own k-mesh, these sums have 0.26 states per eV and atom at the Fermi level.", "The resistivity times λ is 20.3 × 10⁻¹⁶ Ω m² in the ab plane and 20.5 along c, with a harmonic mean of 20.4."]}, "run_times": {"this_property": ["r²SCAN single point with band energies, 3 runs (16 atoms, 392 k-points, spin-polarised): from 59 s (bands at 75 k-points) to 2.8 min (bands at 320 k-points) on 16 vCPUs (AMD EPYC), summing to 5.2 min.", "BoltzTraP2, band interpolation and Boltzmann transport, 2 runs (16 atoms, 18 bands): 7 s (164 irreducible k-points) and 8 s (75 irreducible k-points) on 4 vCPUs (Intel Xeon).", "Together these used 83 vCPU-minutes."]}}